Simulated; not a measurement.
{"formula": "Sr3Mn2O7", "space_group": "I4/mmm", "property": "refractive index and optical absorption", "method": {"name": "r²SCAN+U by independent particles, moved to HSE06's gap, without excitons, local fields, phonons or spin–orbit coupling", "program": "dft", "known_error": "We have no test on magnets, and in our tests on 54 other crystals with direct gaps over 1.2 eV, it missed the refractive index measured below the gap by 3% on average."}, "notes": ["The onsets share the error of HSE06's gap. In our tests on 44 magnetic insulators of 3d metals, HSE06 missed the measured gap, mostly an edge of absorption, by 0.7 eV on average, and was usually too wide.", "The remaining notes are on the crystal's structure and ground state.", "In our tests on oxides, the gap in r²SCAN with a U missed measured ones by 0.5 eV on average, and was about as often too wide as too narrow.", "r²SCAN+U can choose the wrong magnetic order, or give one to a crystal that really has none."], "caution": "Some of these results are doubtful; see the notes after them.", "values": {"refractive_index_at_long_wavelengths": 2.35, "electronic_permittivity": 5.54, "refractive_index_at_589_nm": 2.58, "refractive_index_at_589_nm_by_polarisation": {"across c": 2.62, "along c": 2.51}, "birefringence_at_long_wavelengths": 0.011, "birefringence_at_589_nm": 0.109, "abbe_number": null, "onset_of_direct_absorption_at_1_per_μm_eV": 2.43, "onset_above_band_gap_eV": 0.25, "onset_of_direct_absorption_at_10_per_μm_eV": 2.69, "direct_absorption_at_589_nm_per_μm": 0, "efficiency_of_an_ideal_solar_cell_0.5_μm_thick_by_direct_absorption_percent": 12.1}, "structure": {"cell": {"a": 3.796, "c": 20.079}, "sites": [["Sr", "2a", 0, 0, 0], ["Sr", "4e", 0, 0, 0.1835], ["Mn", "4e", 0, 0, 0.4035], ["O", "2b", 0, 0, 0.5], ["O", "4e", 0, 0, 0.3085], ["O", "8g", 0, 0.5, 0.0957]], "relaxed_in": "r²SCAN+U (U = 1.7 eV on Mn)", "starting_structure": "a calculated one from the Materials Project"}, "ground_state": {"method": "r²SCAN+U", "program": "dft", "energy_above_hull_meV_per_atom": 13, "magnetic_order": "antiferromagnetic"}, "notes_on_the_results": {"notes": ["Every transition is moved up by 1.12 eV, which makes the least direct gap 2.18 eV, as in HSE06. That is also its band gap.", "The transition across r²SCAN+U's least direct gap is forbidden or nearly so: its Kane energy 2|p|²/m is under 0.01 eV. The first transition at that point whose mean Kane energy is 1 eV or more lies 0.44 eV higher.", "Some polarisation reaches 1 per μm at 2.42 eV, and at 2.94 eV all of them do, a spread of 0.51 eV. By axis, it is first reached at 2.43 eV across c and 2.94 eV along c.", "Up to 9 eV, the mean ε₂, smoothed, has peaks of 5.5 at 3.7 eV, 6.9 at 5.5 eV and 6.1 at 6.4 eV.", "The mean index rises by 0.3532 from 656 to 486 nm, for an Abbe number of 4.5, which doesn't count, since the crystal absorbs at or near those wavelengths.", "Sunlight (AM1.5G) offers 10.9 mA/cm² above the band gap of 2.18 eV, of which a film 500 nm thick on a mirror, with no reflection at its front, absorbs 7.0. With only the radiative loss of a perfect absorber with that gap, a film's efficiency would be 12.1%. That is as uncertain as the absorption near the edge.", "The shift exceeds the gap that it corrects, so the strength of the absorption near the edge is uncertain. Where that absorption is strong, the index is uncertain too, even at long wavelengths. In a magnet one shift for all transitions is crude, and those within an ion's own shell, which colour many such crystals, are missing."]}, "run_times": {"this_property": ["HSE06 single point with band energies (24 atoms, 36 k-points, bands at 1 k-point, spin-polarised): 2.6 min on 16 vCPUs (AMD EPYC).", "r²SCAN+U single point with independent-particle optics, 2 runs (24 atoms, 189 k-points, spin-polarised): 29 s (1 k-point for the optics, 81 empty bands) and 16 min (116 empty bands) on 16 vCPUs (AMD EPYC).", "Together these used 5.1 vCPU-hours."]}}